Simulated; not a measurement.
{"formula": "V3O4F2", "space_group": "P2_1", "property": "Bader charges", "method": {"name": "r²SCAN+U (U = 1 eV on V), with Bader's analysis of the density", "program": "our DFT code", "known_error": "In our tests on over 100 crystals, our DFT code's and VASP's mean charges of an element differed by 0.01 e in the median, and by about 0.3 e at most, in perchlorates, where our DFT code's match a calculation with all the electrons."}, "notes": ["Sites are numbered by element in the order of the structure's list, and are given only where an element's atoms differ by 0.05 e or more.", "A Bader charge is not an oxidation state: in a salt it's usually smaller, and in an alloy it also counts how the atoms share the space.", "Our own script averages the atoms' charges, and gives any maximum of the density on a bond between two like atoms of a non-metal or metalloid to those atoms.", "The remaining notes are on the crystal's structure and ground state.", "In our tests on oxides, the gap in r²SCAN with a U missed measured ones by 0.5 eV on average, and was about as often too wide as too narrow.", "r²SCAN+U can choose the wrong magnetic order, or give one to a crystal that really has none."], "values": {"mean_charges_e": {"V": 2.07, "O": -1.16, "F": -0.78}, "charges_of_unlike_sites_e": {"V1": 2.02, "V2": 2.02, "V3": 2.18, "O1": -1.19, "O2": -1.13, "O3": -1.19, "O4": -1.15}, "mean_basin_volumes_Å3": {"V": 7.7, "O": 12.3, "F": 11.6}}, "structure": {"cell": {"a": 5.512, "b": 4.57, "c": 7.584, "beta": 92.98}, "sites": [["V", "2a", 0.0823, 0, 0.3473], ["V", "2a", 0.2676, 0.5391, 0.0054], ["V", "2a", 0.3929, 0.0453, 0.6891], ["O", "2a", 0.1208, 0.8289, 0.5741], ["O", "2a", 0.2114, 0.3213, 0.7735], ["O", "2a", 0.2908, 0.7121, 0.2354], ["O", "2a", 0.4439, 0.8324, 0.8943], ["F", "2a", 0.0569, 0.2143, 0.1], ["F", "2a", 0.3914, 0.2278, 0.4417]], "relaxed_in": "r²SCAN+U (U = 1 eV on V)", "starting_structure": "a calculated one from the Materials Project"}, "ground_state": {"method": "r²SCAN+U", "program": "our DFT code", "energy_above_hull_meV_per_atom": 9, "magnetic_order": "ferromagnetic"}, "notes_on_the_results": {"notes": ["The remaining notes are on the crystal's structure and ground state.", "The crystal's relaxation began in space group P1 with 18 atoms in the primitive cell, and ended within 0.03 Å of the higher symmetry of space group P2_1.", "Another structure of this formula, one from the Materials Project in space group Pmn2_1, lies 8 meV per atom below the crystal."]}, "run_times": {"this_property": ["Our DFT code, r²SCAN+U single point with Bader charges (18 atoms, 192 k-points, spin-polarised): 1.9 min on 16 vCPUs (Intel Xeon)."]}}